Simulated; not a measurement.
{"formula": "Yb2ScNbO6", "space_group": "Fm-3m", "property": "refractive index and optical absorption", "method": {"name": "r²SCAN by independent particles, moved to HSE06's gap, without excitons, local fields, phonons or spin–orbit coupling", "program": "dft", "known_error": "We have no test on compounds of ytterbium, and in our tests on 54 other crystals with direct gaps over 1.2 eV, it missed the refractive index measured below the gap by 3% on average."}, "notes": ["The onsets share the error of HSE06's gap. In our tests on two compounds of divalent ytterbium, HSE06's gap without spin–orbit coupling was 0.3 and 0.85 eV narrower than the measured one.", "HSE06 puts ytterbium's filled 4f levels too high, so a gap that starts from them is too narrow, and far too narrow with the coupling.", "The remaining notes are on the crystal's structure and ground state.", "r²SCAN binds trivalent Yb too weakly, by about 0.6 eV for each Yb atom beyond its usual error, and divalent YbCl₂ by 0.4, in our tests against measurement.", "r²SCAN puts ytterbium's filled 4f states too high, so the real gap may be much wider than r²SCAN's.", "With spin–orbit coupling a gap in r²SCAN is usually too narrow, so it needn't be nearer the real one than the gap without."], "caution": "Some of these results are doubtful; see the notes after them.", "structure": {"cell": {"a": 8.001}, "sites": [["Yb", "8c", 0.25, 0.25, 0.25], ["Sc", "4a", 0, 0, 0], ["Nb", "4b", 0.5, 0.5, 0.5], ["O", "24e", 0.2543, 0, 0]], "relaxed_in": "r²SCAN", "starting_structure": "a calculated one from the Alexandria database"}, "values": {"refractive_index_at_long_wavelengths": 2.46, "electronic_permittivity": 6.06, "refractive_index_at_589_nm": 3.0, "abbe_number": null, "onset_of_direct_absorption_at_1_per_μm_eV": 1.93, "onset_above_band_gap_eV": 0.0, "onset_of_direct_absorption_at_10_per_μm_eV": 1.96, "direct_absorption_at_589_nm_per_μm": 19, "efficiency_of_an_ideal_solar_cell_0.5_μm_thick_by_direct_absorption_percent": 24.4}, "ground_state": {"method": "r²SCAN", "program": "dft", "energy_above_hull_meV_per_atom": 218, "magnetic_order": "none"}, "notes_on_the_results": {"notes": ["The shift to HSE06's gap, of 1.75 eV, is probably set by d or f levels. It would then be false for the other transitions, and this spectrum far from the real one.", "Every transition is moved up by 1.75 eV, which makes the least direct gap 1.93 eV, as in HSE06. That is also its band gap.", "The transition across r²SCAN's least direct gap, at Γ, is weak: its Kane energy 2|p|²/m is 0.06 eV, as a mean over polarisations. Several states lie at each end, and the Kane energy is summed over those at one end. No transition at that point up to 3.0 eV higher has a mean Kane energy of 1 eV. But absorption is strong just above that gap, so the transition across the least direct gap doesn't describe the edge.", "Up to 9 eV, the mean ε₂, smoothed by 0.1 eV, has peaks of 5.9 at 2.6 eV, 1.7 at 5.2 eV, 6.9 at 7.2 eV and 7.2 at 8.8 eV.", "Light of 589 nm lies above the direct gap, so the index there is the real part of a complex one, which we haven't tested and which can change fast with the wavelength. The index doesn't rise from 656 nm to 486, where it is 3.27 and 2.70, so it has no Abbe number.", "Sunlight (AM1.5G) offers 16.3 mA/cm² above the band gap of 1.93 eV, of which a film 500 nm thick on a mirror, with no reflection at its front, absorbs 16.3. With only the radiative loss of a perfect absorber with that gap, a film's efficiency would be 24.4%. That is as uncertain as the absorption near the edge.", "The shift exceeds the gap that it corrects, so the strength of the absorption near the edge is uncertain. r²SCAN misplaces the f levels of Yb, so the transitions from or to them are unreliable.", "Spin–orbit coupling, which is left out, narrows the least direct gap by 0.64 eV, and may move the onsets by as much. A solar cell's efficiency could be far from this one.", "The remaining notes are on the crystal's structure and ground state.", "Another structure of this formula, one built by analogy with a form of Ca₂ScNbO₆, in space group P2_1/c, lies 197 meV per atom below the crystal.", "Spin–orbit coupling takes the ground state's density of states at the Fermi level from 0.00 to 2.30 per eV per atom."]}, "run_times": {"this_property": ["HSE06 single point with band energies (10 atoms, 5×5×5 k-mesh, bands at 4 k-points): 40 s on 16 vCPUs (AMD EPYC).", "r²SCAN single point with independent-particle optics (10 atoms, 7×7×7 k-mesh, 103 bands, k·p interpolation between the k-points): 38 s on 4 vCPUs (Intel Xeon).", "r²SCAN single point with independent-particle optics (10 atoms, 7×7×7 k-mesh, 1 k-point for the optics, 33 empty bands): 15 s on 4 vCPUs (Intel Xeon).", "Together these used 14 vCPU-minutes."]}}